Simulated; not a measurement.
{"series": "Bi in place of Ge at the dislocations of Ge", "what_changes": "the dislocation", "about": "These values are gathered from the members' own records, and the series may have further members that aren't given here. A pair of members is compared in the methods that have both. The methods disagree on it if two put it in opposite orders, each by more than any stated margin, and it's otherwise too close to tell if one is within that margin. Signs are counted likewise. A percentage is null where the mean size is within the margin. Agreement between methods doesn't show that they're right.", "quantities": [{"quantity": "the binding energy at the best place found, with the Fermi level at mid-gap unless a note says otherwise, in eV (positive for attraction)", "methods_and_checks": ["Plane-wave PAW DFT, on periodic arrays of dislocations 1 to 4 nm apart. r²SCAN relaxed the structures, and the other methods are single points. This kind of calculation missed its small check against measurements. In Si, r²SCAN binds neutral O 44% and neutral B 90% more strongly than measured, and neutral Au 53% more weakly, though measurements average over sites. A weaker check of sites, mostly against images of nitride alloys, passed with 9 of 10: in eight cases in GaN, AlN and diamond (four from one experiment) r²SCAN puts the solute on the observed side of the core, as its size alone would, and in GaN it picks the dislocation that gathers more Al, but not the one that gathers more Mg. Binding energies in other hosts, and the charge levels, are unchecked."], "members": [{"member": "30° Shockley partial", "note": "Its charge is +1 at the core and +1 in the perfect crystal. Its record lists doubts.", "r²SCAN": 0.29, "HSE06": 0.26, "dielectric-dependent r²SCAN hybrid": 0.29}, {"member": "90° Shockley partial (double period)", "note": "Its charge is +1 at the core and +1 in the perfect crystal. Its record lists doubts.", "r²SCAN": 0.39, "HSE06": 0.36, "dielectric-dependent r²SCAN hybrid": 0.39}, {"member": "90° Shockley partial (single period)", "note": "Its charge is −1 at the core and +1 in the perfect crystal. Its record lists other doubts."}, {"member": "Lomer edge dislocation", "note": "Its charge is +1 at the core and +1 in the perfect crystal. Its Fermi level is 12% of the way up the gap. In r²SCAN the clean cell would itself take up charge at that Fermi level, so the neutral line isn't the true reference there. Its record lists other doubts.", "r²SCAN": 0.79, "HSE06": 0.7, "dielectric-dependent r²SCAN hybrid": 0.77}, {"member": "perfect screw dislocation (glide set)", "note": "Its charge is 0 at the core and +1 in the perfect crystal. Its Fermi level is 48% of the way up the gap. In r²SCAN the clean cell would itself take up charge at that Fermi level, so the neutral line isn't the true reference there. Its record lists other doubts.", "r²SCAN": 0.44, "HSE06": 0.36, "dielectric-dependent r²SCAN hybrid": 0.41}]}]}